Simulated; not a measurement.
{"formula": "MnPd6Cu", "space_group": "P4/mmm", "property": "electric field gradients and quadrupole couplings", "method": {"name": "r²SCAN", "program": "our DFT code", "known_error": "In our tests on 74 crystals, none a known magnet or with a U, 83 quadrupole couplings lay typically 10% from the measured ones, but small ones can be far off, and in four salts with nearly degenerate d orbitals Fe's Mössbauer splittings were mostly 1.6 to 3 times too large."}, "notes": ["The gradients are for atoms at rest. Vzz is the tensor's principal value of largest size. A coupling is the size of eQVzz/h, for the isotope's tabulated quadrupole moment Q (Stone, IAEA, INDC(NDS)-0833, 2021). A site's number counts its element's sites in the structure's order.", "The gradients are those of the magnetic state, whose order, uneven filling of the orbitals or slight distortion can give a site a gradient or an asymmetry that the structure's symmetry forbids. Where it makes a site's atoms differ, the largest is given. An NQR line leaves out the hyperfine field of that order, which would split it.", "The remaining notes are on the crystal's structure and ground state.", "r²SCAN can give a metal moments that are too large, or that the real one lacks, and can choose the wrong order."], "caution": "Some of these results are doubtful; see the notes after them.", "structure": {"cell": {"a": 3.871, "c": 7.746}, "sites": [["Mn", "1a", 0, 0, 0], ["Pd", "1c", 0.5, 0.5, 0], ["Pd", "1d", 0.5, 0.5, 0.5], ["Pd", "4i", 0, 0.5, 0.2534], ["Cu", "1b", 0, 0, 0.5]], "relaxed_in": "r²SCAN", "starting_structure": "a calculated one from the Alexandria database"}, "values": {"sites": {"Mn": {"Vzz_1e21_V_per_m2": -0.27, "asymmetry": 0.0, "isotope": "55Mn", "quadrupole_coupling_size_MHz": 2.15, "highest_NQR_line_MHz": 0.644}, "Pd1": {"Vzz_1e21_V_per_m2": -2.17, "asymmetry": 0.0, "isotope": "105Pd", "quadrupole_coupling_size_MHz": 34.6, "highest_NQR_line_MHz": 10.4}, "Pd2": {"Vzz_1e21_V_per_m2": 0.35, "asymmetry": 0.0, "isotope": "105Pd", "quadrupole_coupling_size_MHz": 5.62, "highest_NQR_line_MHz": 1.69}, "Pd3": {"Vzz_1e21_V_per_m2": -0.85, "asymmetry": 0.4, "isotope": "105Pd", "quadrupole_coupling_size_MHz": 13.5, "highest_NQR_line_MHz": 3.94}, "Cu": {"Vzz_1e21_V_per_m2": 0.0}}}, "ground_state": {"method": "r²SCAN", "program": "our DFT code", "energy_above_hull_meV_per_atom": 15, "magnetic_order": "antiferromagnetic"}, "notes_on_the_results": {"notes": ["At Cu, Vzz is under 0.005 in size, and is counted as zero.", "The gradient at Pd1, Pd2 and Pd3 is what is left of large parts that cancel. In our repeats of gradients over 0.3 × 10²¹ V/m² that passed our other checks, our DFT code's and VASP's sizes differed by over a quarter at 3 of 36 sites of Pd and 12 of 55 of Pt.", "At Mn, Pd1, Pd2 and Pd3, a coarser mesh of k-points may change the gradient by up to a quarter, or by 0.04 × 10²¹ V/m² where it is small."]}, "run_times": {"this_property": ["Our DFT code, r²SCAN single point with electric field gradients, 2 runs (16 atoms, spin-polarised): 17 s (392 k-points) and 27 s (864 k-points) on 16 vCPUs (AMD EPYC)."]}}